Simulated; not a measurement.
{"material": "amorphous SiO₂/largely crystalline HfO₂ with an oxide layer of 50% La and 50% Ra", "family": "dipole layers between amorphous silica and largely crystalline hafnia", "design": {"dopant": "La", "codopant": "Ra", "share": 50}, "added_cations_1e14_per_cm2": {"La": 3.63, "Ra": 3.63}, "method": "Learned potentials made this structure. NEP89 quenched the two films, and PET-MAD relaxed them, and then, with every mass set to 25 u, melted the middle of the stack at 5000 K, held it at 3200 K for 4.5 ps, cooled it to 1400 K in 9 ps and then to 100 K, and relaxed it. r²SCAN at 500 eV (PAW, Γ point, dipole correction) then relaxed it for up to 12 steps, towards 0.12 eV/Å. Atoms tagged 0 stayed where the potentials put them, and those tagged 2 moved as one body. The undoped stacks' and crystalline oxides' values were calculated beforehand in the DFT code, with the same PAW files. A threshold shift is the vacuum step of a blank, which is the same stack with a layer of HfO₂, less this stack's.", "check_against_measurements": "This method missed its check: for six elements, differences between mean shifts were 0.32 V off, where 0.25 was allowed and predicting no change gives 0.44. That supports a large change's direction, and not its size. The other quantities are unchecked. No measured shift was compared for Ra.", "limits": "There is no silicon channel, gate metal or fixed charge, and the layer was put at the interface by hand. The potentials have no explicit long-range electrostatics. PET-MAD's energies favour large dipoles more than r²SCAN's do, so it probably exaggerates differences between layers. The slab's free faces can set its gap. The melt's height is fixed by an assumed volume for each oxide, which the added thickness mostly repeats.", "note": "This is one small glass. Its step scatters from glass to glass by 0.6 to 1.2 V, depending on the layer, so only the mean of many is a prediction. A state's shares are as the DFT code divides it among the atoms, and another division would give other shares.", "zero_of_the_shifts": "The blank only adds HfO₂ to HfO₂, which should shift nothing, yet its vacuum step lies 0.26 ± 0.05 V from that of the stack with no layer, for an unknown cause. So the zero of these shifts is unsure by about that much, and those from the blank were mostly more negative than the measured ones.", "threshold_shift_of_all_cells_V": {"mean": -1.103, "standard_error": 0.084, "cells": 127, "mean_from_the_stack_with_no_layer": -0.842}, "r2SCAN": {"vacuum_step_hafnia_less_silica_eV": 1.402, "slab_gap_eV": 2.242, "highest_filled_state_shares": {"O": 0.95, "Si": 0.0, "Hf": 0.04, "La": 0.0, "Ra": 0.0}, "lowest_empty_state_shares": {"O": 0.06, "Si": 0.01, "Hf": 0.0, "La": 0.93, "Ra": 0.0}, "threshold_shift_V": -3.346, "largest_force_left_eV_per_angstrom": 0.071, "dopants": {"La": {"effective_coordination_number": 4.32, "oxygen_bond_angstrom": 2.365, "share_of_its_oxygens_on_Si": 0.86, "share_of_its_oxygens_on_Hf": 0.14}, "Ra": {"effective_coordination_number": 5.85, "oxygen_bond_angstrom": 2.776, "share_of_its_oxygens_on_Si": 0.26, "share_of_its_oxygens_on_Hf": 0.79}}, "Si_O_Si_bridges": 41, "oxygens_on_one_Si": 14, "O_O_bonds": 0}, "structure_from_the_learned_potentials": {"cell_angstrom": [10.5, 10.5, 30.0], "elements": "O O O O O Si Si O Si Si Si Si O O O O O O Si O O O Si O Si Si O Si Si O O O O O O Si O O O O Si O O O O Si Si Si O O O Si Si Si O O O O O O O Si O O O Si O O Si Si O O Hf Hf O Hf Hf O Hf O O O O O Hf O O O O Hf O O Hf Hf Hf Hf Hf O Hf O O Hf Hf O O O O O O O O Hf O O Hf O Hf O O O O O Hf O O Hf O O O O O Hf O O O O Hf O Hf O O O Hf O O La O La La O O O O O O Ra Ra O La Ra Ra O", "tags": "111000101010110100111100010011000101110011101011010100111101110001110000212121122211121111122121111122212111222222222221211111122122211121121222111111111111111111", "positions_angstrom": [[7.086, 0.71, 9.462], [1.034, 8.037, 9.476], [7.489, 5.76, 11.906], [3.056, 2.138, 5.437], [9.836, 2.84, 7.73], [6.588, 8.017, 8.686], [9.073, 6.018, 12.173], [6.633, 6.939, 7.482], [2.652, 8.225, 9.414], [5.746, 5.693, 6.994], [4.293, 5.539, 13.17], [9.728, 3.36, 6.175], [9.204, 10.296, 10.712], [8.433, 0.065, 16.709], [7.892, 8.933, 8.532], [1.131, 0.217, 11.899], [4.562, 0.267, 6.604], [6.863, 2.815, 7.67], [6.3, 6.834, 11.616], [1.189, 3.03, 13.388], [6.606, 1.007, 12.072], [6.441, 7.318, 10.088], [1.737, 2.535, 6.27], [1.404, 1.349, 7.347], [3.181, 6.99, 6.85], [0.515, 6.565, 9.988], [0.522, 5.616, 8.679], [4.098, 9.515, 7.471], [7.032, 9.856, 16.21], [1.103, 8.18, 12.539], [2.936, 9.624, 8.622], [5.341, 8.984, 8.36], [10.031, 4.957, 6.3], [10.431, 9.859, 14.13], [1.696, 6.51, 6.449], [10.309, 0.898, 11.245], [1.668, 6.077, 11.063], [3.14, 6.734, 13.281], [3.284, 7.019, 8.484], [5.412, 4.876, 8.356], [1.25, 9.656, 13.262], [0.527, 1.621, 9.888], [3.214, 8.178, 10.948], [1.871, 3.975, 7.039], [3.463, 4.177, 12.848], [6.883, 3.196, 6.075], [10.054, 3.312, 13.165], [2.819, 2.913, 13.675], [3.531, 8.483, 6.348], [3.186, 2.808, 15.2], [0.426, 2.668, 5.315], [2.308, 7.261, 12.003], [5.512, 3.273, 8.47], [0.095, 1.511, 8.302], [9.624, 6.733, 10.78], [4.977, 5.913, 11.741], [9.073, 6.928, 13.509], [9.894, 4.617, 12.192], [6.562, 4.777, 5.945], [5.241, 5.535, 14.436], [4.589, 0.404, 10.62], [8.384, 10.287, 9.247], [9.449, 0.382, 8.204], [4.343, 6.039, 6.27], [8.344, 2.953, 5.467], [6.041, 1.175, 10.607], [5.47, 2.687, 10.0], [6.305, 8.162, 12.546], [0.892, 5.282, 7.14], [4.426, 1.811, 6.228], [4.299, 2.592, 7.651], [5.72, 2.302, 5.38], [7.38, 1.749, 24.255], [0.399, 2.793, 20.531], [2.128, 0.606, 24.675], [0.465, 8.176, 20.517], [3.88, 1.756, 24.255], [5.593, 9.442, 21.001], [9.043, 1.234, 18.303], [2.124, 5.859, 24.683], [0.377, 3.009, 22.676], [9.128, 8.299, 24.624], [1.869, 6.052, 17.32], [3.823, 9.353, 18.987], [3.864, 2.814, 20.525], [5.632, 0.606, 24.678], [9.158, 5.689, 17.002], [10.414, 6.605, 19.419], [2.121, 1.644, 20.77], [7.272, 2.695, 20.557], [9.125, 1.663, 20.355], [0.375, 5.535, 22.868], [3.875, 7.009, 24.252], [2.202, 0.216, 19.336], [9.128, 9.667, 23.146], [5.722, 5.501, 19.358], [7.322, 8.136, 20.526], [5.543, 1.598, 20.735], [9.056, 5.007, 18.931], [9.15, 9.016, 20.97], [9.125, 5.857, 24.685], [0.377, 1.752, 24.256], [5.629, 9.67, 23.15], [9.07, 3.035, 17.693], [5.627, 5.862, 24.682], [2.158, 9.49, 21.025], [5.679, 10.252, 17.013], [2.151, 4.172, 21.011], [7.38, 0.284, 22.857], [5.627, 3.048, 24.63], [9.128, 3.044, 24.638], [2.127, 9.673, 23.146], [2.124, 8.3, 24.618], [0.376, 8.261, 22.665], [7.378, 7.006, 24.255], [0.376, 0.288, 22.86], [9.127, 4.416, 23.163], [7.387, 3.007, 22.676], [5.624, 8.302, 24.624], [3.852, 1.416, 18.796], [3.878, 8.261, 22.666], [0.553, 4.137, 19.019], [2.145, 5.525, 19.266], [2.153, 6.947, 20.72], [3.872, 4.152, 18.968], [5.592, 0.05, 19.208], [7.685, 6.447, 19.488], [7.382, 8.256, 22.668], [3.876, 5.534, 22.869], [7.484, 8.296, 15.774], [3.881, 0.287, 22.862], [5.627, 4.422, 23.16], [2.129, 3.047, 24.63], [7.06, 1.448, 18.791], [9.151, 4.146, 20.94], [5.578, 4.156, 21.022], [0.376, 7.008, 24.252], [7.158, 4.02, 19.055], [3.901, 8.034, 20.564], [9.126, 0.601, 24.676], [7.092, 9.194, 18.913], [7.379, 5.533, 22.868], [2.124, 4.42, 23.159], [3.879, 3.009, 22.673], [3.967, 6.659, 19.001], [3.006, 1.936, 10.594], [6.656, 10.396, 14.658], [7.51, 5.847, 15.489], [4.838, 10.208, 13.144], [0.848, 9.224, 18.826], [2.69, 9.734, 13.935], [3.402, 1.701, 12.729], [5.613, 6.931, 20.827], [0.629, 1.398, 18.639], [9.642, 1.994, 12.199], [10.325, 8.022, 16.846], [5.311, 2.786, 16.842], [9.274, 3.56, 14.509], [8.304, 9.251, 13.442], [0.78, 3.635, 16.42], [4.045, 7.36, 16.572], [5.927, 5.627, 17.239]]}, "structure_after_r2SCAN": {"cell_angstrom": [10.5, 10.5, 30.0], "elements": "O O O O O Si Si O Si Si Si Si O O O O O O Si O O O Si O Si Si O Si Si O O O O O O Si O O O O Si O O O O Si Si Si O O O Si Si Si O O O O O O O Si O O O Si O O Si Si O O Hf Hf O Hf Hf O Hf O O O O O Hf O O O O Hf O O Hf Hf Hf Hf Hf O Hf O O Hf Hf O O O O O O O O Hf O O Hf O Hf O O O O O Hf O O Hf O O O O O Hf O O O O Hf O Hf O O O Hf O O La O La La O O O O O O Ra Ra O La Ra Ra O", "tags": "111000101010110100111100010011000101110011101011010100111101110001110000212121122211121111122121111122212111222222222221211111122122211121121222111111111111111111", "positions_angstrom": [[7.109, 0.708, 9.508], [1.022, 8.037, 9.456], [7.487, 5.63, 11.807], [3.056, 2.138, 5.437], [9.836, 2.84, 7.73], [6.588, 8.017, 8.686], [9.071, 5.857, 12.101], [6.633, 6.939, 7.482], [2.64, 8.23, 9.416], [5.746, 5.693, 6.994], [4.236, 5.384, 13.025], [9.728, 3.36, 6.175], [9.255, 10.188, 10.666], [8.278, -0.77, 16.661], [7.892, 8.933, 8.532], [1.181, 0.147, 11.831], [4.562, 0.267, 6.604], [6.863, 2.815, 7.67], [6.314, 6.731, 11.57], [1.162, 2.91, 13.274], [6.492, 1.042, 12.098], [6.443, 7.276, 10.055], [1.737, 2.535, 6.27], [1.404, 1.349, 7.347], [3.181, 6.99, 6.85], [0.494, 6.572, 9.98], [0.522, 5.616, 8.679], [4.098, 9.515, 7.471], [6.781, 9.196, 16.225], [1.059, 8.126, 12.511], [2.936, 9.624, 8.622], [5.341, 8.984, 8.36], [10.031, 4.957, 6.3], [10.458, 9.906, 14.06], [1.696, 6.51, 6.449], [10.332, 0.791, 11.207], [1.654, 6.064, 11.019], [3.104, 6.592, 13.219], [3.284, 7.019, 8.484], [5.412, 4.876, 8.356], [1.267, 9.613, 13.21], [0.538, 1.588, 9.872], [3.194, 8.161, 10.951], [1.871, 3.975, 7.039], [3.388, 4.027, 12.656], [6.883, 3.196, 6.075], [10.034, 3.195, 13.037], [2.776, 2.841, 13.668], [3.531, 8.483, 6.348], [3.106, 2.845, 15.186], [0.426, 2.668, 5.315], [2.279, 7.221, 11.995], [5.512, 3.273, 8.47], [0.095, 1.511, 8.302], [9.592, 6.676, 10.743], [4.956, 5.845, 11.636], [9.154, 6.666, 13.481], [9.899, 4.466, 12.015], [6.562, 4.777, 5.945], [5.161, 5.293, 14.284], [4.561, 0.451, 10.519], [8.393, 10.274, 9.258], [9.449, 0.382, 8.204], [4.343, 6.039, 6.27], [8.344, 2.953, 5.467], [6.014, 1.198, 10.61], [5.508, 2.725, 9.996], [6.378, 8.038, 12.513], [0.892, 5.282, 7.14], [4.426, 1.811, 6.228], [4.299, 2.592, 7.651], [5.72, 2.302, 5.38], [7.14, 0.967, 24.202], [0.196, 2.071, 20.464], [1.887, -0.176, 24.621], [0.191, 7.453, 20.457], [3.639, 0.974, 24.201], [5.341, 8.688, 20.948], [8.882, 0.423, 18.282], [1.884, 5.077, 24.629], [0.137, 2.227, 22.622], [8.887, 7.517, 24.57], [1.68, 5.331, 17.294], [3.56, 8.596, 18.924], [3.646, 2.042, 20.496], [5.392, -0.176, 24.624], [8.935, 4.908, 16.982], [10.038, 5.969, 19.339], [1.893, 0.884, 20.772], [7.078, 1.921, 20.5], [8.938, 0.916, 20.311], [0.135, 4.753, 22.814], [3.635, 6.227, 24.199], [1.958, -0.517, 19.331], [8.888, 8.885, 23.092], [5.513, 4.75, 19.351], [7.064, 7.384, 20.477], [5.332, 0.843, 20.702], [8.821, 4.295, 18.912], [8.878, 8.287, 20.927], [8.885, 5.075, 24.632], [0.136, 0.97, 24.202], [5.388, 8.888, 23.096], [8.827, 2.159, 17.582], [5.387, 5.08, 24.628], [1.922, 8.717, 20.974], [5.411, 9.58, 16.976], [1.94, 3.407, 20.945], [7.14, -0.498, 22.804], [5.386, 2.266, 24.576], [8.888, 2.262, 24.584], [1.886, 8.891, 23.092], [1.884, 7.518, 24.565], [0.136, 7.479, 22.612], [7.138, 6.224, 24.201], [0.136, -0.494, 22.806], [8.887, 3.634, 23.109], [7.146, 2.225, 22.623], [5.383, 7.52, 24.571], [3.627, 0.661, 18.798], [3.638, 7.479, 22.613], [0.309, 3.465, 18.978], [2.016, 4.741, 19.177], [1.886, 6.2, 20.574], [3.681, 3.386, 18.928], [5.339, -0.688, 19.188], [7.417, 5.678, 19.485], [7.142, 7.474, 22.614], [3.636, 4.752, 22.816], [7.122, 7.662, 15.679], [3.64, -0.495, 22.808], [5.387, 3.64, 23.106], [1.889, 2.265, 24.576], [6.894, 0.62, 18.79], [8.912, 3.383, 20.884], [5.354, 3.393, 20.972], [0.135, 6.226, 24.198], [6.933, 3.238, 18.99], [3.654, 7.271, 20.506], [8.886, -0.181, 24.622], [6.752, 8.372, 18.83], [7.139, 4.751, 22.815], [1.884, 3.638, 23.105], [3.639, 2.227, 22.619], [3.798, 5.904, 18.957], [2.982, 1.996, 10.759], [6.53, 9.97, 14.717], [7.284, 5.185, 15.52], [4.898, 10.008, 13.08], [0.509, 8.586, 18.805], [2.73, 9.606, 13.825], [3.402, 1.569, 12.829], [5.371, 6.173, 20.821], [0.456, 0.744, 18.617], [9.616, 1.878, 12.108], [10.272, 7.116, 16.854], [5.152, 2.114, 16.927], [9.188, 3.42, 14.337], [8.387, 8.869, 13.789], [0.528, 2.896, 16.381], [3.96, 6.804, 16.583], [5.768, 4.891, 17.181]]}, "run_times": ["melt and quench of 2 cells with the learned potential PET-MAD, 64 runs (162 atoms): 2,928 to 5,736 s each on 4 vCPUs (AMD EPYC, Intel Xeon).", "r²SCAN relaxation, 128 runs (162 atoms): 255 to 2,929 s each on 16 vCPUs (AMD EPYC, Intel Xeon).", "HSE06 single point, 4 runs (162 atoms): 498 to 577 s each on 16 vCPUs (AMD EPYC)."]}